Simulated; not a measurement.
{"formula": "Ba5AlRu2O11", "space_group": "Pnma", "property": "Mössbauer parameters", "of": {"nucleus": "99Ru"}, "method": {"name": "r²SCAN", "program": "dft", "known_error": "In our tests its isomer shifts missed 11 measured ones by 0.06 mm/s on average, of a range of 1.9."}, "notes": ["The parameters are for atoms at rest. Velocities are for the γ ray of 89.4 keV. The coupling is eQVzz, for the excited level's tabulated quadrupole moment Q of +231 mb (Stone, IAEA, INDC(NDS)-0833, 2021). A site's number counts its element's sites in the structure's order.", "The hyperfine field rests on the calculated magnetic order, leaves out its orbital and dipolar parts, which can be as large, and isn't given as a value. In our tests on two oxides, with parallel spins, it was 0.9 and 2.9 times the measured one.", "The isomer shift is against Ru metal, from the density at the nucleus by a straight line that is fitted to the measured shifts of 11 sites. Four of those are complex ions, which we calculated in salts of our own choice. We haven't compared this nucleus's calculated couplings with measured ones.", "The gradients are those of the magnetic state, whose order, uneven filling of the orbitals or slight distortion can give a site a gradient or an asymmetry that the structure's symmetry forbids.", "The gradient at Ru depends on how its open d shell is filled, which spin–orbit coupling, left out here, can change. In our tests on four salts of Fe with nearly degenerate d orbitals, the splittings were mostly 1.6 to 3 times too large.", "Where the asymmetry is near 1, the signs and Vzz's axis say little.", "The remaining notes are on the crystal's structure and ground state.", "r²SCAN can choose the wrong magnetic order, or give one to a crystal that really has none."], "caution": "The crystal's structure or ground state is in some doubt; see the notes after the results.", "values": {"sites": {"Ru1": {"isomer_shift_mm_per_s": 0.03, "quadrupole_coupling_mm_per_s": -0.15, "Vzz_1e21_V_per_m2": -1.96, "asymmetry": 0.85, "Vzz_axis": "at 48° to its shortest bond (to O)", "contact_hyperfine_field_T": null}, "Ru2": {"isomer_shift_mm_per_s": -0.25, "quadrupole_coupling_mm_per_s": 0.86, "Vzz_1e21_V_per_m2": 11.1, "asymmetry": 0.03, "Vzz_axis": "towards a neighbouring O", "contact_hyperfine_field_T": null}}, "mean_isomer_shift_mm_per_s": -0.11}, "structure": {"cell": {"a": 18.844, "b": 5.803, "c": 11.041}, "sites": [["Ba", "4c", 0.027, 0.25, 0.1074], ["Ba", "4c", 0.068, 0.25, 0.4697], ["Ba", "4c", 0.2502, 0.25, 0.8718], ["Ba", "4c", 0.327, 0.25, 0.5481], ["Ba", "4c", 0.3616, 0.25, 0.1913], ["Al", "4c", 0.189, 0.25, 0.238], ["Ru", "4c", 0.0676, 0.25, 0.7918], ["Ru", "4c", 0.4349, 0.25, 0.7967], ["O", "4c", 0.1496, 0.25, 0.6892], ["O", "4c", 0.2297, 0.25, 0.0958], ["O", "4c", 0.2498, 0.25, 0.3563], ["O", "4c", 0.406, 0.25, 0.9587], ["O", "4c", 0.4704, 0.25, 0.6232], ["O", "8d", 0.0149, 0.0198, 0.68], ["O", "8d", 0.1001, 0.014, 0.8948], ["O", "8d", 0.1364, 0.0009, 0.2509]], "relaxed_in": "r²SCAN", "starting_structure": "a calculated one from the Materials Project"}, "ground_state": {"method": "r²SCAN", "program": "dft", "energy_above_hull_meV_per_atom": 0, "magnetic_order": "antiferromagnetic"}, "notes_on_the_results": {"notes": ["At Ru1 the calculation gives a contact hyperfine field of size 46.1 T.", "At Ru2 the calculation gives a contact hyperfine field of size 32.7 T.", "By Löwdin's projections, Ru1's d orbitals hold 6.07 electrons, and dxy + dx²−y² − (dxz + dyz)/2 − dz² is 0.00, with z along the axis of Vzz; Ru2's d orbitals hold 6.24 electrons, and dxy + dx²−y² − (dxz + dyz)/2 − dz² is +0.55, with z along the axis of Vzz. These counts move charge from anions to cations, so they compare only between sites with like neighbours, and to about 0.03 electron. A positive imbalance makes Vzz more positive, but uneven p orbitals, which aren't counted, often outweigh it.", "The remaining notes are on the crystal's structure and ground state.", "Without a U, the gap in r²SCAN of a compound with moments on an open d shell can be several times too narrow.", "The ground state leaves out spin–orbit coupling, which is strong on Ru, and can change or remove the moments, and with them the order and any gap."]}, "run_times": {"this_property": ["r²SCAN single point with electric field gradients (152 atoms, 18 k-points, spin-polarised): 11 min on 16 vCPUs (Intel Xeon).", "r²SCAN single point (152 atoms, 18 k-points, spin-polarised): 13 min on 16 vCPUs (Intel Xeon).", "Together these used 6.3 vCPU-hours."]}}